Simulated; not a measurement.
{"formula": "HoRh2", "space_group": "Fd-3m", "property": "relaxed structure and ground state", "method": {"name": "optB88-vdW", "program": "VASP 6.6.1", "in_general": "The crystal is relaxed with density functional theory in VASP, a plane-wave PAW code, using optB88-vdW, a nonlocal van der Waals functional, with spin. DFT starts from a learned potential's guess (PET-MAD or PET-OMat) where that lies near the starting structure, and from the starting structure too where the guess goes far. A few collinear magnetic orders are tried wherever a moment survives, and the relaxation keeps the starting symmetry unless such an order lowers it. All this is at 0 K, for perfectly ordered crystals, without zero-point energy, spin–orbit coupling or a Hubbard U. VASP gives the energies, forces and stresses, and our own optimiser moves the atoms and the cell, with the stress corrected for the finite cutoff.", "caveats": ["Holding 4f in the core can leave false steps in formation energy against La and Lu, which keep it in the valence. We haven't measured them in optB88-vdW. A frozen 4f shell overstates the lanthanides' contraction. In our r²SCAN tests against measured cells, insulators' volumes were typically 2% too large with Pr or Nd and 1 to 2% too small with Dy to Tm, against 0.5% too large with Y, La or Lu.", "Our PAW files hold the 4f electrons of Ho in the core, as those of a trivalent ion, so its 4f moments and levels are left out unless a method treats that shell by name."]}, "notes": ["Ho is calculated as trivalent, with its 4f electrons held in the core, so their moment and levels are left out.", "Holding 4f in the core can leave false steps in formation energy against La and Lu, which keep it in the valence. We haven't measured them in optB88-vdW. A frozen 4f shell overstates the lanthanides' contraction. In our r²SCAN tests against measured cells, insulators' volumes were typically 2% too large with Pr or Nd and 1 to 2% too small with Dy to Tm, against 0.5% too large with Y, La or Lu."], "structure": {"origin_choice": 2, "cell": {"a": 7.502}, "sites": [["Ho", "8a", 0.125, 0.125, 0.125], ["Rh", "16d", 0.5, 0.5, 0.5]], "relaxed_in": "optB88-vdW", "starting_structure": "a measured one from the Crystallography Open Database", "before_relaxation": {"space_group": "Fd-3m", "origin_choice": 2, "cell": {"a": 7.425}, "sites": [["Ho", "8a", 0.125, 0.125, 0.125], ["Rh", "16d", 0.5, 0.5, 0.5]]}}, "values": {"volume_Å3_per_atom": 17.59, "density_g_per_cm3": 11.66, "formation_energy_eV_per_atom": -0.796, "band_gap_eV": 0.0, "magnetic_order_without_4f_moments": "none"}, "measured": ["Measured at an unlisted temperature: a = 7.425 Å (Loebich and Raub, Journal of the Less-Common Metals 46, 1, 1976; COD 1522391). The relaxed volume is 3.1% larger."], "notes_on_the_results": {"notes": ["Relaxed HoRh₂: space group Fd-3m, 6 atoms in the primitive cell, 17.59 Å³ per atom, 11.66 g/cm³", "Neighbours: Ho has 12 Rh at 3.11 Å and 4 Ho at 3.25 Å. Rh has 6 Rh at 2.65 Å and 6 Ho at 3.11 Å [icosahedron].", "Formation energy: −0.796 eV per atom, from hcp Ho (space group P6_3/mmc) and fcc Rh (space group Fm-3m).", "Magnetism: no moments. No lower state came from starting with parallel spins. Ho's 4f moment is left out, since its 4f electrons are held in the core.", "Band gap (optB88-vdW): none, so it is a metal. The density of states at the Fermi level, averaged over about 0.1 eV, is 0.52 per eV per atom."]}, "run_times": {"this_calculation": ["VASP, optB88-vdW single point, 4 runs (6 atoms): from 27 s (6×6×6 k-mesh, light settings) to 52 s (6×6×6 k-mesh, spin-polarised, light settings) on 16 vCPUs, summing to 2.7 min.", "The learned potential PET-OMat, finite-difference Hessian to precondition DFT's relaxation (6 atoms): 8 s on 4 vCPUs (Intel Xeon).", "VASP, optB88-vdW relaxation (6 atoms, 6×6×6 k-mesh, 3 steps): 95 s on 16 vCPUs (AMD EPYC).", "VASP, optB88-vdW single point with band energies (6 atoms, 432 k-points, bands at 45 k-points): 50 s on 16 vCPUs (AMD EPYC).", "Together these used 82 vCPU-minutes."]}}